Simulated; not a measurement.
{"formula": "C6H2N3Cl3", "space_group": "P2_1", "property": "electric field gradients and quadrupole couplings", "method": {"name": "r²SCAN+rVV10", "program": "dft", "known_error": "In our tests on 74 crystals, 83 quadrupole couplings of various elements lay typically 10% from the measured ones, and within 25% four times in five, though small ones can be far off."}, "notes": ["The gradients are for atoms at rest. Vzz is the tensor's principal value of largest size. A coupling is the size of eQVzz/h, for the isotope's tabulated quadrupole moment Q (Stone, IAEA, INDC(NDS)-0833, 2021). A site's number counts its element's sites in the structure's order.", "Our tests had no ²H, and no ¹⁴N in a molecule. Where water or a CH₃, NH₃ or NH₄ group turns, a measured coupling is an average, and can be far smaller.", "The remaining notes are on the crystal's structure and ground state.", "In a crystal of molecules, the gap in r²SCAN+rVV10 was typically 35 to 45% narrower than by G₀W₀ in our tests."], "caution": "Some of these results are doubtful; see the notes after them.", "structure": {"cell": {"a": 3.717, "b": 12.933, "c": 8.258, "beta": 101.71}, "sites": [["C", "2a", 0.0352, 0, 0.4237], ["C", "2a", 0.0567, 0.0266, 0.2635], ["C", "2a", 0.1541, 0.0708, 0.5494], ["C", "2a", 0.1966, 0.1212, 0.2269], ["C", "2a", 0.2997, 0.1674, 0.5192], ["C", "2a", 0.3143, 0.1904, 0.3544], ["H", "2a", 0.0803, 0.4267, 0.5492], ["H", "2a", 0.2122, 0.1418, 0.1018], ["N", "2a", 0.4142, 0.2457, 0.6351], ["N", "2a", 0.3727, 0.7293, 0.0781], ["N", "2a", 0.519, 0.2279, 0.7836], ["Cl", "2a", 0.1088, 0.4414, 0.8958], ["Cl", "2a", 0.1008, 0.0382, 0.7463], ["Cl", "2a", 0.4777, 0.3091, 0.3081]], "relaxed_in": "r²SCAN+rVV10", "starting_structure": "a measured one from the Crystallography Open Database"}, "values": {"sites": {"C1": {"Vzz_1e21_V_per_m2": 2.07, "asymmetry": 0.4}, "C2": {"Vzz_1e21_V_per_m2": -3.26, "asymmetry": 0.71}, "C3": {"Vzz_1e21_V_per_m2": 2.9, "asymmetry": 0.9}, "C4": {"Vzz_1e21_V_per_m2": 2.1, "asymmetry": 0.36}, "C5": {"Vzz_1e21_V_per_m2": -1.96, "asymmetry": 0.95}, "C6": {"Vzz_1e21_V_per_m2": -2.91, "asymmetry": 0.84}, "H1": {"Vzz_1e21_V_per_m2": 2.81, "asymmetry": 0.08, "isotope": "2H", "quadrupole_coupling_size_MHz": 0.194, "highest_NQR_line_MHz": 0.15}, "H2": {"Vzz_1e21_V_per_m2": 2.88, "asymmetry": 0.08, "isotope": "2H", "quadrupole_coupling_size_MHz": 0.199, "highest_NQR_line_MHz": 0.153}, "N1": {"Vzz_1e21_V_per_m2": 10.3, "asymmetry": 0.27, "isotope": "14N", "quadrupole_coupling_size_MHz": 5.1, "highest_NQR_line_MHz": 4.18}, "N2": {"Vzz_1e21_V_per_m2": 4.25, "asymmetry": 0.1, "isotope": "14N", "quadrupole_coupling_size_MHz": 2.1, "highest_NQR_line_MHz": 1.63}, "N3": {"Vzz_1e21_V_per_m2": 1.63, "asymmetry": 0.63, "isotope": "14N", "quadrupole_coupling_size_MHz": 0.807, "highest_NQR_line_MHz": 0.733}, "Cl1": {"Vzz_1e21_V_per_m2": 35.8, "asymmetry": 0.1, "Vzz_axis": "towards a neighbouring C", "isotope": "35Cl", "quadrupole_coupling_size_MHz": 70.7, "highest_NQR_line_MHz": 35.4}, "Cl2": {"Vzz_1e21_V_per_m2": 36.1, "asymmetry": 0.13, "Vzz_axis": "towards a neighbouring C", "isotope": "35Cl", "quadrupole_coupling_size_MHz": 71.3, "highest_NQR_line_MHz": 35.8}, "Cl3": {"Vzz_1e21_V_per_m2": 36.7, "asymmetry": 0.14, "Vzz_axis": "towards a neighbouring C", "isotope": "35Cl", "quadrupole_coupling_size_MHz": 72.5, "highest_NQR_line_MHz": 36.4}}}, "ground_state": {"method": "r²SCAN+rVV10", "program": "dft", "energy_above_hull_meV_per_atom": 337, "magnetic_order": "none"}, "notes_on_the_results": {"notes": ["By Löwdin's projections, Cl1's p orbital along the axis of Vzz holds 1.26 electrons, and the two across it 1.94 each on average; Cl2's p orbital along the axis of Vzz holds 1.26 electrons, and the two across it 1.93 each on average; Cl3's p orbital along the axis of Vzz holds 1.25 electrons, and the two across it 1.93 each on average. These counts move charge from anions to cations, so they compare only between sites with like neighbours, and to about 0.03 electron. In our tests such counts followed large changes of a gradient, but not always those of about 10%.", "Where the asymmetry is near 1, Vzz's sign and axis say little."]}, "run_times": {"this_property": ["r²SCAN+rVV10 single point with electric field gradients (28 atoms, 112 k-points): 21 s on 16 vCPUs (AMD EPYC).", "r²SCAN+rVV10 single point (28 atoms, 112 k-points): 28 s on 16 vCPUs (AMD EPYC).", "Together these used 13 vCPU-minutes."]}}